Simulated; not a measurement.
{"formula": "SrSeO3", "space_group": "P2_1/m", "property": "point defect", "of": {"defect": "interstitial O"}, "method": {"name": "DD-RSH-CAM supercell at one k-point, with the atoms held where r²SCAN left them after a search in PBEsol, and corrected for its size", "program": "VASP 6.6.1, with our DFT code for the band gap and the permittivities, and pydefect 0.10.1 for the correction", "known_error": "This sort of defect wasn't checked systematically, but donors' levels deeper than 0.1 eV were 0.4 eV from measured ones on average, and anion vacancies' 0.2 eV."}, "notes": ["Charges from +2 to −2 were calculated, in a supercell of 60 atoms whose images lie 10.5 Å apart. There, at one mean-value k-point, away from Γ, VASP relaxed 18 defect structures with PBEsol, and then, with r²SCAN, the best at each charge that the defect held. A relaxation stops, often at its first step in the second functional, once it is predicted to gain under 4 meV more in the first or 8 meV in the second, and that gain is counted. One that runs out of steps may have up to 50 meV left. The size correction (after Kumagai and Oba) uses a static permittivity of 7.7 to 18.5 by axis.", "Each charge's spin was chosen at a k-point that splits degenerate levels, and in PBEsol unless another came close there, so a higher one may be the true one. Only its likeliest places were calculated, so a lower one may have been missed. Only the nearest neighbours are listed, so longer bonds may be left out.", "The remaining notes are on the crystal's structure and ground state.", "The gap in r²SCAN is typically 20 to 30% too narrow, by our tests."], "caution": "Some of these results are doubtful; see the notes after them.", "values": {"host_band_gap_eV": 6.79, "stable_charges": [2, 0, -1, -2], "transition_levels": [{"charges": "+2/0", "above_valence_band_eV": 1.62, "below_conduction_band_eV": 5.18}, {"charges": "0/-1", "above_valence_band_eV": 3.42, "below_conduction_band_eV": 3.37}, {"charges": "-1/-2", "above_valence_band_eV": 4.61, "below_conduction_band_eV": 2.19}]}, "structure": {"cell": {"a": 4.469, "b": 5.476, "c": 6.55, "beta": 107.23}, "sites": [["Sr", "2e", 0.1563, 0.25, 0.2997], ["Se", "2e", 0.4326, 0.25, 0.8422], ["O", "2e", 0.8275, 0.25, 0.8899], ["O", "4f", 0.3222, 0.0103, 0.6708]], "relaxed_in": "r²SCAN", "starting_structure": "a measured one from the Crystallography Open Database"}, "ground_state": {"method": "r²SCAN", "program": "our DFT code", "energy_above_hull_meV_per_atom": 0, "magnetic_order": "none"}, "notes_on_the_results": {"notes": ["VASP then ran DD-RSH-CAM on six of the defect's structures and on the perfect cell, with the atoms held. Those are the states that were stable in r²SCAN or might become so, and the hybrid hasn't tested any other charge. The valence-band top is the perfect cell's highest level, moved by r²SCAN's step from its k-point to the true top, and the gap of 6.8 eV is DD-RSH-CAM's by our DFT code. DD-RSH-CAM's share of exact exchange falls from 100% at short range to 31% at long range, which is the inverse of the crystal's electronic permittivity, and is half way between at 0.3 Å.", "As the Fermi level rises through the gap, the defect's charge goes from +2 to 0, then −1, then −2. (+2/0) lies 1.62 eV above the valence-band top and 5.18 eV below the conduction-band bottom. It takes more than one electron at once (negative U), and there the charge +1 lies 0.16 eV higher. (0/−1) lies 3.42 eV above the valence-band top and 3.37 eV below the conduction-band bottom. (−1/−2) lies 4.61 eV above the valence-band top and 2.19 eV below the conduction-band bottom.", "Counting from the valence-band top, the study from r²SCAN's energies, in HSE06's gap of 5.1 eV, has (+2/+1) at 0.59 eV; (+1/0) at 0.72 eV; (0/−1) unsettled at 2.00 eV; (−1/−2) at 3.43 eV. That puts (+2/+1) 4.55 eV, (+1/0) 4.42 eV and (−1/−2) 1.72 eV below HSE06's conduction-band bottom. That study's energy at a charge of −1 isn't plain r²SCAN's, whose self-interaction tends to spread a carrier. The trapped hole's energy is taken from its orbital, as calculated in the same structure without that carrier.", "At a charge of −2, it has 2 Se at 1.97 Å and 2 Sr at 2.55 to 2.62 Å. At a charge of −1, with one unpaired electron and 72% of the atoms' spin on two O, it has 2 Se at 1.75 to 2.27 Å and 1 Sr at 2.51 Å. At a charge of 0, it has 1 O at 1.49 Å. At a charge of +2, with two unpaired electrons and 85% of the atoms' spin on two O, it has 1 O at 1.27 Å, and one Se atom has moved 0.8 Å away from it.", "At a charge of +2, DD-RSH-CAM leaves a force of 5.2 eV/Å, net of any in the perfect cell, on an atom, so that state might gain up to some tenths of an eV by relaxing. With self-interaction taken out, the study in r²SCAN traps a hole 3.43 eV from the valence-band top, at a charge of −1. Methods can differ by half an eV or more on such a carrier, even on one structure.", "In the study in r²SCAN, the last hole at a charge of +2 is bound hardly more deeply, if at all, than one that traps itself in the perfect crystal, which gains 0.60 eV with its self-interaction avoided. So it may belong or pass to the host, and that charge may not be stable. In our tests on nine oxides of Zn, Cd or main-group metals, DD-RSH-CAM's gap was always wider than the measured one, by 0.7 eV on average. So this gap may be too wide, and levels may lie nearer one edge or both than is given."]}, "run_times": {"this_property": ["Our DFT code, r²SCAN DFPT permittivity and Born charges with their ground state (10 atoms, 60 k-points, further k-points of its own for the field's response): 10 s on 16 vCPUs (AMD EPYC).", "Our DFT code, RPA@r²SCAN dielectric matrix at one q-point with its ground state (10 atoms, 4 k-points, 639 empty bands, 150 eV screening cutoff): 9 s on 16 vCPUs (AMD EPYC).", "Our DFT code, DD-RSH-CAM single point (10 atoms, 36 k-points): 29 s on 16 vCPUs (AMD EPYC).", "Our DFT code, DD-RSH-CAM's screened stand-in single point with band energies (10 atoms, 36 k-points, bands at 2 k-points): 39 s on 16 vCPUs (AMD EPYC).", "Our DFT code, r²SCAN single point (10 atoms, 60 k-points): 7 s on 4 vCPUs (AMD EPYC).", "Our DFT code, HSE06 single point with band energies (10 atoms, 36 k-points, bands at 2 k-points): 23 s on 16 vCPUs (AMD EPYC).", "Our DFT code, r²SCAN single point with band energies (10 atoms, 144 k-points, bands at 4 k-points): 6 s on 4 vCPUs (AMD EPYC).", "Our DFT code, r²SCAN DFPT Γ-point phonons, permittivity and Born charges with their ground state (10 atoms, 60 k-points, further k-points of its own for the field's response): 18 s on 16 vCPUs (AMD EPYC).", "pydefect, finite-size charge corrections, 27 runs: 2 to 3 s each on 4 vCPUs, summing to 58 s.", "Its runs, timed or not, include those on the perfect crystal, and the semilocal search for the defect's structures."]}}